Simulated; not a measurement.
{"formula": "CrSn3(PO4)6", "space_group": "R3", "property": "elastic stiffness", "method": {"name": "r²SCAN, from the stresses under strains of about 1% with the atoms relaxed, at 0 K", "program": "dft", "known_error": "In our tests of r²SCAN on semiconductors and insulators without moments, the bulk modulus was typically 6% from the measured one (167 crystals), and the shear modulus 4%, mostly too high (57)."}, "notes": ["The constants are the independent ones, in Voigt's notation, with x along a and y in the plane of a and b.", "The first three moduli are a polycrystal's, as Hill's means of Reuss's and Voigt's bounds, and they give the sound speeds and the Debye temperature. The hydrostatic bulk modulus is a single crystal's, in the limit of zero pressure. The minimum conductivity is Cahill's estimate of what vibrations alone would carry in the same solid fully disordered, at high temperature, and isn't the crystal's.", "An elastically stable crystal can still have unstable vibrations.", "The values leave out spin–orbit coupling."], "values": {"bulk_modulus_GPa": 60.9, "shear_modulus_GPa": 37.7, "young_modulus_GPa": 93.7, "poisson_ratio": 0.24, "elastically_stable": true, "elastic_constants_GPa": {"C11": 125, "C12": 22.0, "C13": 42.9, "C33": 84.4, "C44": 34.8, "C14": -4.6, "C15": 0.4}, "density_g_per_cm3": 3.58, "hydrostatic_bulk_modulus_GPa": 60.6, "bulk_modulus_bounds_GPa": [60.6, 61.2], "shear_modulus_bounds_GPa": [35.9, 39.4], "universal_anisotropy_index": 0.5, "bulk_over_shear_modulus": 1.62, "young_moduli_along_x_y_z_GPa": [103, 103, 59.4], "linear_compressibilities_along_x_y_z_per_TPa": [4.74, 4.74, 7.03], "longitudinal_sound_speed_km_per_s": 5.57, "transverse_sound_speed_km_per_s": 3.24, "mean_sound_speed_km_per_s": 3.6, "debye_temperature_K": 452, "minimum_lattice_thermal_conductivity_W_per_m_K": 1.2}, "structure": {"cell": {"a": 8.418, "c": 22.153}, "sites": [["Cr", "3a", 0, 0, -0.0013], ["Sn", "3a", 0, 0, 0.211], ["Sn", "3a", 0, 0, 0.5], ["Sn", "3a", 0, 0, 0.7169], ["P", "9b", 0.0029, 0.2835, 0.106], ["P", "9b", 0.0131, 0.7214, 0.6067], ["O", "9b", 0.0098, 0.8088, 0.6657], ["O", "9b", 0.0003, 0.179, 0.047], ["O", "9b", 0.0088, 0.8326, 0.9506], ["O", "9b", 0.0602, 0.84, 0.2629], ["O", "9b", 0.0841, 0.8565, 0.5542], ["O", "9b", 0.1526, 0.453, 0.4323], ["O", "9b", 0.1865, 0.446, 0.8244], ["O", "9b", 0.2012, 0.4357, 0.1155]], "relaxed_in": "r²SCAN", "starting_structure": "a calculated one from the Alexandria database"}, "ground_state": {"method": "r²SCAN", "program": "dft", "energy_above_hull_meV_per_atom": 68, "magnetic_order": "none"}, "notes_on_the_results": {"notes": ["The remaining notes are on the crystal's structure and ground state.", "At its size, the gap in r²SCAN is typically 20 to 40% too narrow, by our tests, and can be under half the real one."]}, "run_times": {"this_property": ["r²SCAN relaxation in a fixed cell for the elastic constants, 5 runs (34 atoms, 5×5×5 k-mesh): from 35 s (2 steps) to 3.2 min (7 steps) on 16 vCPUs (AMD EPYC), summing to 11 min.", "r²SCAN single point for the elastic constants (34 atoms, 5×5×5 k-mesh): 19 s on 16 vCPUs (AMD EPYC).", "Together these used 3.1 vCPU-hours."]}}